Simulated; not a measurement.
{"formula": "Cu2ZnSnSe4", "space_group": "I-42m", "property": "Seebeck coefficient against doping and temperature", "of": {"carriers": "holes"}, "method": {"name": "Boltzmann equation at a constant relaxation time, on HSE06's bands with spin–orbit coupling", "program": "The DFT code and BoltzTraP2 26.3.1", "known_error": "In our tests on five undoped semimetals at 300 K, it had the wrong sign in two, and missed the measured coefficients by 8 to 79 μV/K, while it gave another, Fe₂VAl, a false gap of about 1 eV. In later tests with the DFT code on ScAs and WSi₂, whose bands overlap by over 1 eV, it had the right signs, and missed their small coefficients by up to 7 μV/K. In our tests on 16 doped crystals with gaps under 1 eV in r²SCAN, it missed 66 measured coefficients by 20 μV/K in the median, and nine in ten by under 70. Our tests had bands that were fitted to HSE06's levels at fewer k-points."}, "notes": ["Each mass is that of one parabolic band with as many holes and the same conductivity or Seebeck coefficient. Those are of the holes alone, and count the undoped crystal's own among them.", "The values without an axis are for grains of all orientations side by side.", "While one sign of carrier conducts, the coefficient depends on how the relaxation time changes with energy, and not on its length. The second set of values has scattering in proportion to the density of states, which in doped crystals missed measurements by more, nearly always falling short, and sometimes had the wrong sign.", "Doping only moves the Fermi level in the static crystal's bands, which is crude at 10²¹ per cm³. Phonon drag and polarons are left out, and whether the crystal can be so doped or so heated isn't calculated.", "The remaining notes are on the crystal's structure and ground state.", "r²SCAN puts Cu's and Ag's filled d levels too high, so such a compound's gap is typically 0.6 to 1.1 eV too narrow, and can close."], "caution": "Some of these results are doubtful; see the notes after them.", "values": {"net_doping_per_cm3": [1e+18, 1e+19, 1e+20, 1e+21], "seebeck_coefficient_microvolt_per_K": {"300 K": [482, 290, 130, 54], "600 K": [585, 407, 225, 99], "900 K": [24, 456, 292, 137]}, "seebeck_coefficient_with_scattering_by_density_of_states_microvolt_per_K": {"300 K": [382, 202, 72, 26], "600 K": [144, 309, 142, 48], "900 K": [-346, -26, 192, 70]}, "seebeck_coefficient_by_axis_microvolt_per_K": {"a": {"300 K": [480, 289, 130, 54], "600 K": [586, 407, 225, 101], "900 K": [26, 458, 293, 140]}, "c": {"300 K": [486, 293, 129, 53], "600 K": [584, 407, 224, 96], "900 K": [22, 452, 288, 131]}}, "conductivity_over_relaxation_time_1e18_per_ohm_m_s": {"300 K": [0.044, 0.44, 4.1, 36], "600 K": [0.041, 0.4, 3.9, 36], "900 K": [0.12, 0.39, 3.7, 35]}, "conductivity_over_relaxation_time_by_axis_1e18_per_ohm_m_s": {"a": {"300 K": [0.046, 0.45, 4.2, 36], "600 K": [0.042, 0.41, 4.0, 37], "900 K": [0.12, 0.4, 3.8, 36]}, "c": {"300 K": [0.042, 0.41, 3.9, 34], "600 K": [0.039, 0.38, 3.7, 34], "900 K": [0.11, 0.37, 3.5, 32]}}, "undoped_seebeck_coefficient_microvolt_per_K": {"300 K": -706, "600 K": -340, "900 K": -216}, "undoped_seebeck_coefficient_with_scattering_by_density_of_states_microvolt_per_K": {"300 K": -959, "600 K": -471, "900 K": -306}, "undoped_seebeck_coefficient_by_axis_microvolt_per_K": {"a": {"300 K": -698, "600 K": -338, "900 K": -218}, "c": {"300 K": -723, "600 K": -345, "900 K": -212}}, "undoped_conductivity_over_relaxation_time_1e18_per_ohm_m_s": {"300 K": 1.7e-05, "600 K": 0.013, "900 K": 0.15}, "undoped_conductivity_over_relaxation_time_by_axis_1e18_per_ohm_m_s": {"a": {"300 K": 1.7e-05, "600 K": 0.013, "900 K": 0.15}, "c": {"300 K": 1.7e-05, "600 K": 0.013, "900 K": 0.15}}, "undoped_carriers_of_each_sign_per_cm3": {"300 K": 53000000000000.0, "600 K": 4.8e+16, "900 K": 7.1e+17}, "fermi_level_below_the_valence_band_top_eV": {"300 K": [-0.07, 0.0, 0.08, 0.29], "600 K": [-0.21, -0.09, 0.05, 0.27], "900 K": [-0.36, -0.2, -0.01, 0.25]}, "conductivity_mass_in_electron_masses": {"300 K": [0.64, 0.65, 0.69, 0.79], "600 K": [0.7, 0.71, 0.73, 0.79], "900 K": [0.75, 0.75, 0.76, 0.81]}, "seebeck_mass_in_electron_masses": {"300 K": [0.91, 0.94, 1.1, 1.8], "600 K": [1.2, 1.2, 1.3, 1.8], "900 K": [1.4, 1.4, 1.5, 1.8]}, "highest_power_factor_over_relaxation_time_1e10_W_per_m_K2_s": {"300 K": 10, "600 K": 35, "900 K": 66}, "doping_at_that_power_factor_per_cm3": {"300 K": 1e+21, "600 K": 1e+21, "900 K": 1e+21}, "seebeck_coefficient_at_that_power_factor_microvolt_per_K": {"300 K": 54, "600 K": 99, "900 K": 137}, "with_a_coefficient_of_at_least_100_microvolt_per_K": {"highest_power_factor_over_relaxation_time_1e10_W_per_m_K2_s": {"300 K": 7.2, "600 K": 35}, "doping_at_that_power_factor_per_cm3": {"300 K": 2e+20, "600 K": 1e+21}, "seebeck_coefficient_at_that_power_factor_microvolt_per_K": {"300 K": 101, "600 K": 101}}, "gap_of_these_bands_eV": 0.57}, "structure": {"cell": {"a": 5.69, "c": 11.417}, "sites": [["Cu", "4d", 0, 0.5, 0.25], ["Zn", "2a", 0, 0, 0], ["Sn", "2b", 0, 0, 0.5], ["Se", "8i", 0.2411, 0.2411, 0.1342]], "relaxed_in": "r²SCAN", "starting_structure": "a calculated one from the Materials Project"}, "ground_state": {"method": "r²SCAN", "program": "dft", "energy_above_hull_meV_per_atom": 9, "magnetic_order": "none"}, "notes_on_the_results": {"notes": ["HSE06's levels were calculated at every k-point. A rough fit to them, from r²SCAN's bands, served only to choose the first of those k-points.", "The bands have a gap of 0.57 eV, against a gap of 0.01 eV in r²SCAN with spin–orbit coupling. HSE06 was made self-consistent on a thin k-mesh, which can widen a narrow gap by about 0.05 eV.", "Within 0.3 eV of their top, the valence bands have maxima at Γ (one valley), at Γ (one valley, 0.03 eV lower) and at Γ (one valley, 0.26 eV lower).", "The sums count the calculated bands' states within 1.2 eV of the band edges, with BoltzTraP2's limit on the Fermi function's argument (fd._FD_XMAX) set to 60. For the second set, our script finds the mean squared velocity at each energy in bins of 0.005 meV, on up to eight randomly shifted k-meshes.", "BoltzTraP2 interpolated the bands from 147 k-points that symmetry leaves distinct, and misses further points near the edges by about 1 meV. As a check, the sums were repeated with those further points in the interpolation, with other random shifts. That changes the given tables of Seebeck coefficients and conductivities by 2% or less, with a coefficient's size taken as at least 86 μV/K and at most 500.", "If the real crystal has a gap, even HSE06 may leave it too narrow or closed, since the structure was relaxed without one, which can move the bonds that set it.", "The undoped crystal's own electrons and holes change the coefficient by 10 μV/K or more up to 10¹⁸ per cm³ at 600 K and up to 10¹⁹ at 900 K, and the second set's often at heavier doping and lower temperature too. Those values hang on the gap, and on giving electrons and holes the same relaxation time.", "The undoped values hang on the gap, and the coefficient above all on the assumption that electrons and holes have the same relaxation time. At 300 and 600 K they hold only for a perfect crystal, since a real one's defects can outnumber so few carriers.", "The highest power factor is sought among the dopings of 10¹⁷ to 10²¹ per cm³ that give the coefficient the carriers' own sign, and leave the Fermi level within 0.5 eV of the gap. At 300, 600 and 900 K it is still rising at one of those limits. At 300 and 600 K its coefficient is under 100 μV/K in size, so the carriers' own conduction of heat would leave a poor thermoelectric."]}, "run_times": {"this_property": ["r²SCAN+SOC single point with band energies, 6 runs (8 atoms, 288 k-points): from 20 s (bands at 4 k-points) to 96 s (bands at 88 k-points) on 16 vCPUs (AMD EPYC), summing to 3.8 min.", "Gaussian-process model of a hybrid's correction to the bands, 5 runs: 1 to 2 s each on 4 vCPUs, summing to 9 s.", "HSE06+SOC single point with band energies, 6 runs (8 atoms, 16 k-points, light settings): from 2.4 min (bands at 14 k-points) to 16 min (bands at 91 k-points) on 16 vCPUs, summing to 42 min.", "BoltzTraP2, band interpolation and Boltzmann transport, 2 runs (8 atoms, 8 bands): 22 s (147 irreducible k-points) and 23 s (179 irreducible k-points) on 4 vCPUs (Intel Xeon).", "BoltzTraP2, band interpolation and search for valleys (8 atoms, 8 bands, 147 irreducible k-points): 13 s on 4 vCPUs (Intel Xeon).", "Together these used 12 vCPU-hours."]}}